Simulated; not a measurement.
{"formula": "Mg3MnNi2", "space_group": "Fd-3m", "property": "shifts of the vibrations at Γ with pressure", "method": {"name": "harmonic modes at Γ, from force constants by displacements in r²SCAN, in cells with 2% less and more volume, with the shape and atoms relaxed, in the same magnetic order", "program": "The DFT code, with our own scripts for the modes and their slopes", "known_error": "In our only test on a metal, Sb, the slope was nearly twice the measured one, while in 14 insulators without moments, half of 62 measured slopes, all under 10 cm⁻¹ per GPa, were met within 0.4."}, "notes": ["A Grüneisen parameter is −d ln ν/d ln V, and a slope is that times the frequency over the bulk modulus, both at zero pressure and 0 K.", "In our tests, two codes' Grüneisen parameters differed by up to 0.15 for lines above 170 cm⁻¹, and mostly by up to 0.4 for those from 90 to 150, and none under 90 was compared. For a line near 90 cm⁻¹ that pressure softens fast, they were −5.9 and −4.4.", "In our tests on 20 non-magnetic metals in r²SCAN, 1.5 times the k-points along each axis changed the highest line's Grüneisen parameter by 3% or less in 18, and by 10 and 14% in the other two.", "The k-points can move a metal's low modes far: in our tests a denser mesh raised one by half in one metal, and made a large imaginary one real in another.", "The remaining notes are on the crystal's structure and ground state.", "r²SCAN can give a metal moments that are too large, or that the real one lacks, and can choose the wrong order."], "caution": "Some of these results are doubtful; see the notes after them.", "values": {"highest_mode_slope_cm-1_per_GPa": 4.9, "highest_mode_gruneisen_parameter": 1.21, "least_gruneisen_parameter_of_modes_from_50_cm-1": 0.8, "modes": [{"frequency_cm-1": 131, "symmetry": "Eu", "allowed_in": "neither Raman nor infrared", "gruneisen_parameter": 0.8, "slope_cm-1_per_GPa": 1.4, "kinetic_energy_and_motion": "Mn 52%, Mg 38%"}, {"frequency_cm-1": 137, "symmetry": "T2u", "allowed_in": "neither Raman nor infrared", "gruneisen_parameter": 1.1, "slope_cm-1_per_GPa": 2.0, "kinetic_energy_and_motion": "Ni 50%, Mn 45%"}, {"frequency_cm-1": 140, "symmetry": "T2g", "allowed_in": "Raman", "gruneisen_parameter": 1.4, "slope_cm-1_per_GPa": 2.5, "kinetic_energy_and_motion": "Ni 97%"}, {"frequency_cm-1": 140, "symmetry": "T1u", "allowed_in": "infrared", "gruneisen_parameter": 1.2, "slope_cm-1_per_GPa": 2.2, "kinetic_energy_and_motion": "Ni 59%, Mn 28%"}, {"frequency_cm-1": 160, "symmetry": "T1g", "allowed_in": "neither Raman nor infrared", "gruneisen_parameter": 1.0, "slope_cm-1_per_GPa": 2.2, "kinetic_energy_and_motion": "Mg 100%"}, {"frequency_cm-1": 172, "symmetry": "T1g", "allowed_in": "neither Raman nor infrared", "gruneisen_parameter": 1.25, "slope_cm-1_per_GPa": 2.9, "kinetic_energy_and_motion": "Ni 96%"}, {"frequency_cm-1": 173, "symmetry": "Eg", "allowed_in": "Raman", "gruneisen_parameter": 1.2, "slope_cm-1_per_GPa": 2.8, "kinetic_energy_and_motion": "Mg 58%, Ni 42%"}, {"frequency_cm-1": 176, "symmetry": "T1u", "allowed_in": "infrared", "gruneisen_parameter": 1.3, "slope_cm-1_per_GPa": 3.0, "kinetic_energy_and_motion": "Ni 54%, Mg 45%"}, {"frequency_cm-1": 184, "symmetry": "Eu", "allowed_in": "neither Raman nor infrared", "gruneisen_parameter": 0.84, "slope_cm-1_per_GPa": 2.1, "kinetic_energy_and_motion": "Ni 72%, Mg 27%"}, {"frequency_cm-1": 187, "symmetry": "A2u", "allowed_in": "neither Raman nor infrared", "gruneisen_parameter": 0.96, "slope_cm-1_per_GPa": 2.4, "kinetic_energy_and_motion": "Ni 75%, Mn 22%"}, {"frequency_cm-1": 187, "symmetry": "T2u", "allowed_in": "neither Raman nor infrared", "gruneisen_parameter": 1.14, "slope_cm-1_per_GPa": 2.9, "kinetic_energy_and_motion": "Ni 40%, Mg 36%, Mn 24%"}, {"frequency_cm-1": 189, "symmetry": "T2g", "allowed_in": "Raman", "gruneisen_parameter": 0.81, "slope_cm-1_per_GPa": 2.0, "kinetic_energy_and_motion": "Ni 99%"}, {"frequency_cm-1": 195, "symmetry": "T2g", "allowed_in": "Raman", "gruneisen_parameter": 1.51, "slope_cm-1_per_GPa": 4.0, "kinetic_energy_and_motion": "Mg 98%"}, {"frequency_cm-1": 197, "symmetry": "T1u", "allowed_in": "infrared", "gruneisen_parameter": 1.34, "slope_cm-1_per_GPa": 3.5, "kinetic_energy_and_motion": "Mn 46%, Mg 46%"}, {"frequency_cm-1": 201, "symmetry": "Eg", "allowed_in": "Raman", "gruneisen_parameter": 1.62, "slope_cm-1_per_GPa": 4.3, "kinetic_energy_and_motion": "Ni 58%, Mg 42%"}, {"frequency_cm-1": 205, "symmetry": "A1g", "allowed_in": "Raman", "gruneisen_parameter": 1.64, "slope_cm-1_per_GPa": 4.5, "kinetic_energy_and_motion": "Ni 99%"}, {"frequency_cm-1": 227, "symmetry": "T1u", "allowed_in": "infrared", "gruneisen_parameter": 1.86, "slope_cm-1_per_GPa": 5.7, "kinetic_energy_and_motion": "Mg 79%, Mn 17%"}, {"frequency_cm-1": 231, "symmetry": "T1g", "allowed_in": "neither Raman nor infrared", "gruneisen_parameter": 1.56, "slope_cm-1_per_GPa": 4.8, "kinetic_energy_and_motion": "Mg 96%"}, {"frequency_cm-1": 232, "symmetry": "A2u", "allowed_in": "neither Raman nor infrared", "gruneisen_parameter": 2.05, "slope_cm-1_per_GPa": 6.4, "kinetic_energy_and_motion": "Mg 74%"}, {"frequency_cm-1": 235, "symmetry": "A1g", "allowed_in": "Raman", "gruneisen_parameter": 2.18, "slope_cm-1_per_GPa": 6.9, "kinetic_energy_and_motion": "Mg 99%"}, {"frequency_cm-1": 249, "symmetry": "Eu", "allowed_in": "neither Raman nor infrared", "gruneisen_parameter": 1.3, "slope_cm-1_per_GPa": 4.3, "kinetic_energy_and_motion": "Mn 48%, Mg 35%, Ni 17%"}, {"frequency_cm-1": 253, "symmetry": "T2u", "allowed_in": "neither Raman nor infrared", "gruneisen_parameter": 1.21, "slope_cm-1_per_GPa": 4.1, "kinetic_energy_and_motion": "Mg 65%, Mn 26%"}, {"frequency_cm-1": 256, "symmetry": "T2g", "allowed_in": "Raman", "gruneisen_parameter": 1.36, "slope_cm-1_per_GPa": 4.7, "kinetic_energy_and_motion": "Mg 99%"}, {"frequency_cm-1": 270, "symmetry": "T1u", "allowed_in": "infrared", "gruneisen_parameter": 1.65, "slope_cm-1_per_GPa": 6.0, "kinetic_energy_and_motion": "Mg 77%, Mn 20%"}, {"frequency_cm-1": 282, "symmetry": "T1u", "allowed_in": "infrared", "gruneisen_parameter": 1.51, "slope_cm-1_per_GPa": 5.7, "kinetic_energy_and_motion": "Mn 66%, Ni 25%"}, {"frequency_cm-1": 285, "symmetry": "A2u", "allowed_in": "neither Raman nor infrared", "gruneisen_parameter": 1.46, "slope_cm-1_per_GPa": 5.6, "kinetic_energy_and_motion": "Mn 65%, Mg 23%"}, {"frequency_cm-1": 290, "symmetry": "T2g", "allowed_in": "Raman", "gruneisen_parameter": 1.26, "slope_cm-1_per_GPa": 4.9, "kinetic_energy_and_motion": "Mg 99%"}, {"frequency_cm-1": 304, "symmetry": "T2u", "allowed_in": "neither Raman nor infrared", "gruneisen_parameter": 1.21, "slope_cm-1_per_GPa": 4.9, "kinetic_energy_and_motion": "Mg 94%"}], "bulk_modulus_GPa": 75}, "structure": {"origin_choice": 2, "cell": {"a": 11.458}, "sites": [["Mg", "48f", 0.4255, 0.125, 0.125], ["Mn", "16c", 0, 0, 0], ["Ni", "32e", 0.2048, 0.2048, 0.2048]], "relaxed_in": "r²SCAN", "starting_structure": "a calculated one from the Materials Project"}, "ground_state": {"method": "r²SCAN", "program": "dft", "energy_above_hull_meV_per_atom": 0, "magnetic_order": "ferromagnetic", "kind_of_order_is_decided_in_this_method": false}, "notes_on_the_results": {"notes": ["If it's really a metal, free electrons largely hide the infrared lines.", "A separate calculation of its harmonic spectrum, by frozen waves, found no imaginary mode at its own wavevectors.", "The remaining notes are on the crystal's structure and ground state.", "The magnetic order is undecided, since the lowest states are too close to rank with confidence."]}, "run_times": {"this_property": ["r²SCAN relaxation in a fixed cell, 3 runs (24 atoms, 6×6×6 k-mesh, spin-polarised): from 42 s (4 steps) to 49 s (3 steps) on 16 vCPUs (AMD EPYC), summing to 2.2 min.", "r²SCAN finite-difference Γ-point phonons with their ground state, 3 runs (24 atoms, 6×6×6 k-mesh, spin-polarised): 14 to 15 min each on 16 vCPUs (AMD EPYC), summing to 44 min.", "Together these used 12 vCPU-hours."]}}